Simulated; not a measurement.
{"formula": "TeO2", "space_group": "P2_12_12_1", "property": "Seebeck coefficient against doping and temperature", "of": {"carriers": "electrons"}, "method": {"name": "Boltzmann equation at a constant relaxation time, on r²SCAN's bands with spin–orbit coupling", "program": "The DFT code and BoltzTraP2 26.3.1", "known_error": "In our only tests with gaps over 1 eV in r²SCAN, on three oxides and TiCoSb, whose gaps reach 2.2 eV, it fell short of all 14 measured coefficients, typically by a third. Our checks add no k-points between the lines that a note describes, so a value can occasionally be off by several times what they show, above all where many bands cross near an edge, as in a supercell."}, "notes": ["Each mass is that of one parabolic band with as many electrons and the same conductivity or Seebeck coefficient.", "The values without an axis are for grains of all orientations side by side.", "While one sign of carrier conducts, the coefficient depends on how the relaxation time changes with energy, and not on its length. The second set of values has scattering in proportion to the density of states, which in doped crystals missed measurements by more, nearly always falling short, and sometimes had the wrong sign.", "Doping only moves the Fermi level in the static crystal's bands, which is crude at 10²¹ per cm³. Phonon drag and polarons are left out, and whether the crystal can be so doped or so heated isn't calculated.", "The remaining notes are on the crystal's structure and ground state.", "The gap in r²SCAN is typically 20 to 30% too narrow, by our tests.", "With spin–orbit coupling a gap in r²SCAN is usually too narrow, so it needn't be nearer the real one than the gap without."], "values": {"net_doping_per_cm3": [1e+18, 1e+19, 1e+20, 1e+21], "seebeck_coefficient_microvolt_per_K": {"300 K": [-520, -324, -148, -49], "600 K": [-627, -430, -241, -91], "900 K": [-690, -492, -298, -128]}, "seebeck_coefficient_with_scattering_by_density_of_states_microvolt_per_K": {"300 K": [-466, -270, -96, -14], "600 K": [-554, -356, -166, -31], "900 K": [-611, -413, -219, -56]}, "seebeck_coefficient_by_axis_microvolt_per_K": {"a": {"300 K": [-519, -323, -147, -47], "600 K": [-624, -426, -237, -89], "900 K": [-686, -488, -294, -125]}, "b": {"300 K": [-521, -325, -149, -45], "600 K": [-627, -429, -240, -86], "900 K": [-686, -488, -294, -120]}, "c": {"300 K": [-522, -326, -150, -57], "600 K": [-633, -436, -247, -100], "900 K": [-699, -501, -308, -138]}}, "conductivity_over_relaxation_time_1e18_per_ohm_m_s": {"300 K": [0.036, 0.36, 3.5, 27], "600 K": [0.032, 0.32, 3.1, 24], "900 K": [0.027, 0.27, 2.6, 21]}, "conductivity_over_relaxation_time_by_axis_1e18_per_ohm_m_s": {"a": {"300 K": [0.045, 0.44, 4.2, 31], "600 K": [0.039, 0.39, 3.7, 28], "900 K": [0.032, 0.32, 3.1, 25]}, "b": {"300 K": [0.034, 0.34, 3.3, 26], "600 K": [0.03, 0.3, 2.9, 23], "900 K": [0.025, 0.25, 2.5, 19]}, "c": {"300 K": [0.029, 0.29, 2.8, 24], "600 K": [0.027, 0.27, 2.6, 22], "900 K": [0.023, 0.23, 2.3, 19]}}, "fermi_level_above_the_conduction_band_bottom_eV": {"300 K": [-0.09, -0.03, 0.05, 0.22], "600 K": [-0.24, -0.12, 0.01, 0.2], "900 K": [-0.43, -0.25, -0.06, 0.17]}, "conductivity_mass_in_electron_masses": {"300 K": [0.78, 0.78, 0.81, 1.0], "600 K": [0.88, 0.88, 0.91, 1.2], "900 K": [1.0, 1.0, 1.1, 1.3]}, "seebeck_mass_in_electron_masses": {"300 K": [1.2, 1.2, 1.3, 1.7], "600 K": [1.4, 1.4, 1.5, 1.6], "900 K": [1.5, 1.5, 1.5, 1.6]}, "highest_power_factor_over_relaxation_time_1e10_W_per_m_K2_s": {"300 K": 8.7, "600 K": 24, "900 K": 36}, "doping_at_that_power_factor_per_cm3": {"300 K": 4e+20, "600 K": 4e+20, "900 K": 6e+20}, "seebeck_coefficient_at_that_power_factor_microvolt_per_K": {"300 K": -80, "600 K": -138, "900 K": -161}, "with_a_coefficient_of_at_least_100_microvolt_per_K": {"highest_power_factor_over_relaxation_time_1e10_W_per_m_K2_s": {"300 K": 8.3}, "doping_at_that_power_factor_per_cm3": {"300 K": 3e+20}, "seebeck_coefficient_at_that_power_factor_microvolt_per_K": {"300 K": -100}}, "gap_of_these_bands_eV": 3.36}, "structure": {"cell": {"a": 4.433, "b": 4.882, "c": 8.785}, "sites": [["Te", "4a", 0.1184, 0.0321, 0.3975], ["O", "4a", 0.1712, 0.2464, 0.2246], ["O", "4a", 0.2252, 0.3572, 0.5397]], "relaxed_in": "r²SCAN", "starting_structure": "a measured one from the Crystallography Open Database"}, "ground_state": {"method": "r²SCAN", "program": "dft", "energy_above_hull_meV_per_atom": 0, "magnetic_order": "none"}, "notes_on_the_results": {"notes": ["The bands have a gap of 3.36 eV, against a gap of 3.49 eV without spin–orbit coupling.", "Within 0.3 eV of their bottom, the conduction bands have minima at a point near k = (0.36, 0.32, 0) (4 valleys, with one spin) and at a point near k = (0.37, 0.31, 0) (4 valleys, with one spin, 0.13 eV higher). Here k is in the reciprocal axes of the conventional cell. Valleys with a barrier of under 15 meV between them count as one. Where the coupling parts the spins, a valley that is named for a point may lie beside it. Where two bands cross, the interpolation can make the crossing look like a valley.", "The sums count the calculated bands' states within 1.2 eV of the band edges, with BoltzTraP2's limit on the Fermi function's argument (fd._FD_XMAX) set to 60. For the second set, our script finds the mean squared velocity at each energy in bins of 0.005 meV, on up to eight randomly shifted k-meshes.", "BoltzTraP2 interpolated the bands from 711 k-points that symmetry leaves distinct, and misses further points near the edges by about 1 meV. The crystal's lattice planes lie up to 8.8 Å apart, so each k-point near a band edge was put on a line of 12 across the zone, at right angles to those planes. As a check, the sums were repeated with lines of half as many, and with a Fourier series that is smoother from one line to the next, each time with other random shifts. That changes the given tables of Seebeck coefficients and conductivities by 2% or less, with a coefficient's size taken as at least 86 μV/K and at most 500.", "The highest power factor is sought among the dopings of 10¹⁷ to 10²¹ per cm³ that give the coefficient the carriers' own sign, and leave the Fermi level within 0.5 eV of the gap. At 300 K its coefficient is under 100 μV/K in size, so the carriers' own conduction of heat would leave a poor thermoelectric."]}, "run_times": {"this_property": ["r²SCAN+SOC single point with band energies, 5 runs (12 atoms, 48 k-points): from 15 s (bands at 50 k-points) to 2.0 min (bands at 238 k-points) on 16 vCPUs, summing to 4.1 min.", "BoltzTraP2, band interpolation and Boltzmann transport, 3 runs (12 atoms, 20 bands): from 16 s (452 irreducible k-points) to 36 s (711 irreducible k-points) on 4 vCPUs (AMD EPYC), summing to 74 s.", "BoltzTraP2, band interpolation and search for valleys (12 atoms, 20 bands, 242 irreducible k-points): 4 s on 4 vCPUs (AMD EPYC).", "Together these used 71 vCPU-minutes."]}}